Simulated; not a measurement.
{"property": "adsorption energy", "adsorbate": "EtI", "adsorbate_name": "iodoethane", "adsorbate_formula": "C2H5I", "surface": "bare TiN(100)", "series": ["Adsorption of ethyl compounds, EtX, on bare TiN(100), changing the head group X", "Adsorption of EtI on the metals, nitrides and oxides that meet in selective deposition, changing the surface"], "definition": "The energy of the slab with one adsorbate, less those of the relaxed clean slab and the free adsorbate, so that a negative one means binding. It has no zero-point, thermal or spin–orbit term.", "method": "Plane-wave PAW DFT, with a dipole correction and Gaussian smearing of 0.2 eV, extrapolated to none. r²SCAN+rVV10 relaxed the slabs at a cutoff of 570 eV with a shifted 2×2 mesh, and their energies are single points with a Γ-centred 3×3 mesh. rev-vdW-DF2 and vdW-DF2 each relaxed the lowest structure and its references again, with no search of its own (so a looser form may be lower in it) and with the slab scaled to its own lattice, at 510 eV (570 for vdW-DF2). The free adsorbate is in a box, at Γ with 0.01 eV of smearing. The DFT code's cutoffs are the middle of a smooth edge, and its single points have its search for lower electronic states. The slab's runs have no spin.", "slab": "The slab was cut from the bulk crystal, with 4 atomic layers. The lowest 2 are held at the bulk's places. Its cell has 52 Ti and 52 N, and one adsorbate on one side, which is 0.86 per nm².", "search": "The learned potential PET-MAD with D3 and another learned potential proposed poses from 240 starts and 48 further moves. DFT took a few steps in 10 trials, and went on to relax 5. The search was for the whole molecule, and didn't look for its reactions, whose products may lie much lower. Starts were put in contact, so a barrier may lie between the gas and a structure here.", "known_errors": "Against 5 measured energies of small molecules on RuO₂, IrO₂ and TiN, r²SCAN+rVV10 failed our check. It missed them by 0.47 eV on average (41% of their mean), mostly binding too strongly. The other methods' errors in the energies were 31% in rev-vdW-DF2, 17% in vdW-DF2 and 36% in RPBE. None of those adsorbates had I. Against the RPA on its own structures, on Cu, Ru, Mo and TiN, r²SCAN+rVV10 bound molecules more strongly by 0.42 eV on average (44%, in 38 cases), and atoms and radicals by 0.45 eV (12%, in 17). rev-vdW-DF2 did so by 21% and 13%. In 70 random cases, two searches that were at least as thorough as this one differed by over 0.05 eV in five (by up to 1.2 eV, or about 50%), and in a sixth only one of them found a minimum with the molecule whole. So a lower structure is missed in a few per cent or more. In 25 cases, 1.3 to 2 times the area moved the energy by 0.02 eV on average (1%), and 0.19 at most. On ten metallic faces two more held layers moved CO's and O's energies by 0.06 eV on average (2%), and by 0.13 at most. ", "adsorption_energy_eV": {"r²SCAN+rVV10": -0.71, "rev-vdW-DF2": -0.61, "vdW-DF2": -0.51}, "agreement": "The 3 functionals agree on the sign. They span 0.20 eV, or 28% of r²SCAN+rVV10's value.", "log10_of_the_desorption_rate_per_s": {"about": "Only an estimate, which takes the binding energy for the barrier. Its prefactor of 1e16 per second is assumed, and could be off by two or three powers of ten. Each 0.1 eV of error in the energy is about another, and r²SCAN+rVV10 mostly binds too strongly, so the true rate is probably higher, and may lie outside the range. A reaction may come first.", "150 °C": {"r²SCAN+rVV10": 8, "range_over_the_functionals": [8, 10]}, "300 °C": {"r²SCAN+rVV10": 10, "range_over_the_functionals": [10, 12]}}, "in_r²SCAN+rVV10": {"geometry": {"about": "A bond here is a distance within 0.4 Å of the sum of two covalent radii, or 0.3 Å with H.", "binding": "Its I is bonded to 1 Ti of the surface.", "bonds_to_the_surface": {"adsorbate I (which had bonds to 1 C) to surface Ti (which had 5 N among its neighbours)": {"ang": [3.07], "bond_index_ICOBI": [0.23]}}, "height_of_its_lowest_I_over_the_outermost_N_and_Ti_ang": 3.05, "its_most_changed_bonds_free_and_adsorbed_ang": {"I–C": [[2.167, 2.183]], "C–H": [[1.089, 1.095], [1.089, 1.094], [1.094, 1.09], [1.086, 1.089]], "C–C": [[1.508, 1.506]]}, "largest_move_in_the_slab_but_for_H_ang": {"Ti": 0.06}, "shortest_distance_to_its_periodic_images_ang": 8.0}, "parts_of_the_energy_eV": {"straining_the_slab": 0.04, "straining_the_adsorbate": 0.01, "joining_the_two_in_those_shapes": -0.76}, "rVV10's_term_within_the_whole_eV": -0.37, "bader_charges_e": {"net_on_the_adsorbate's_atoms": -0.03, "at_its_closest_bonds_before_and_after": {"adsorbate I (which had bonds to 1 C)": [-0.04, -0.06], "surface Ti (which had 5 N among its neighbours)": [1.84, 1.84]}}, "dipole_of_the_free_adsorbate_debye": 2.11, "work_function_clean_and_covered_eV": [2.78, 2.5], "d_band_centre_of_the_clean_site_from_the_fermi_level_eV": {"Ti": 0.83}, "structure": {"about": "In Å, from the slab's nearest atom, with z along the outward normal.", "cell_ang": [[10.77, 0.0, 0.0], [0.0, 10.77, 0.0], [0.0, 0.0, 27.0]], "adsorbate": ["C 0.01 0.05 3.44", "C -1.48 -0.15 3.50", "I -2.55 1.72 3.13", "H 0.37 0.68 4.26", "H 0.33 0.52 2.51", "H 0.51 -0.93 3.51", "H -1.84 -0.48 4.47", "H -1.86 -0.79 2.71"], "nearest_atoms_of_the_slab": ["Ti 0.00 0.00 0.00", "N -2.07 -0.42 0.15", "N 2.07 0.42 0.16", "N -0.41 2.08 0.14", "Ti -2.49 1.66 0.06", "Ti -1.66 -2.49 0.00", "Ti 1.65 2.49 0.00", "N 0.41 -2.07 0.16", "Ti -4.15 -0.83 0.00", "N -2.91 3.74 0.15", "N -4.57 1.24 0.14", "N -3.73 -2.90 0.16"]}}, "as_the_other_functionals_relaxed_it": {"rev-vdW-DF2": {"lattice_longer_by_percent": 0.1, "bond_from_its_I_to_Ti_ang": 3.07}, "vdW-DF2": {"lattice_longer_by_percent": 2.5, "bond_from_its_I_to_Ti_ang": 3.26}}, "orbital_levels_from_the_vacuum_eV": {"about": "An empty level within 1.2 eV of the vacuum is left out.", "r²SCAN+rVV10": {"free_adsorbate": {"highest_filled": -6.31, "lowest_empty": -1.49}}}, "runs_below": "They are those on the slab with its adsorbate, and any that ran out of memory. The references' had like inputs, and are left out with their warnings. The first steps were stopped after six on purpose, which the DFT code can call a failure.", "run_times": ["relaxations with a learned potential, and not DFT (112 atoms): 27 s on one shared H100.", "search for poses with the learned potential PET-MAD-S 1.6.0 and D3 (112 atoms): 783 s on 16 vCPUs (AMD EPYC).", "r²SCAN+rVV10 first steps from several poses in the DFT code, 3 runs (112 atoms): 683 to 1,314 s each on 8 vCPUs (AMD EPYC).", "r²SCAN+rVV10 relaxation, 4 runs (112 atoms): 116 to 1,278 s each on 8 vCPUs (AMD EPYC).", "r²SCAN+rVV10 single point, 4 runs (112 atoms): 257 to 611 s each on 16 vCPUs (AMD EPYC).", "run in the DFT code that needed more memory: 362 s on 8 vCPUs (AMD EPYC).", "rev-vdW-DF2 relaxation (112 atoms): 276 s on 8 vCPUs (AMD EPYC).", "rev-vdW-DF2 single point (112 atoms): 84 s on 16 vCPUs (AMD EPYC).", "vdW-DF2 relaxation (112 atoms): 562 s on 8 vCPUs (AMD EPYC).", "vdW-DF2 single point (112 atoms): 112 s on 16 vCPUs (AMD EPYC)."]}